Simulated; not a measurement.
{"formula": "MnPtAu2", "space_group": "P4/mmm", "property": "electric field gradients and quadrupole couplings", "method": {"name": "r²SCAN", "program": "dft", "known_error": "These runs use the DFT code's usual PAW data, as the ground state did."}, "notes": ["The gradients are for atoms at rest. Vzz is the tensor's principal value of largest size. A coupling is the size of eQVzz/h, for the isotope's tabulated quadrupole moment Q (Stone, IAEA, INDC(NDS)-0833, 2021).", "Spin–orbit coupling is left out, which can move the gradients at and beside Pt and Au. In our tests it moved some heavy elements' by next to nothing, and Bi's in Bi₂Se₃ by over half.", "We haven't compared a gradient at Pt with measurement, so the known error doesn't cover it.", "The remaining notes are on the crystal's structure and ground state.", "r²SCAN can give a metal moments that are too large, or that the real one lacks, and can choose the wrong order."], "caution": "Some of these results are doubtful; see the notes after them.", "structure": {"cell": {"a": 4.001, "c": 4.051}, "sites": [["Mn", "1a", 0, 0, 0], ["Pt", "1c", 0.5, 0.5, 0], ["Au", "2e", 0, 0.5, 0.5]], "relaxed_in": "r²SCAN", "starting_structure": "a calculated one from the Alexandria database"}, "values": {"sites": {"Mn": {"Vzz_1e21_V_per_m2": 2.0, "asymmetry": 0.02, "isotope": "55Mn", "quadrupole_coupling_size_MHz": 16.0, "highest_NQR_line_MHz": 4.79}, "Pt": {"Vzz_1e21_V_per_m2": -6.27, "asymmetry": 0.2}, "Au": {"Vzz_1e21_V_per_m2": 12.5, "asymmetry": 0.55, "Vzz_axis": "at right angles to c", "isotope": "197Au", "quadrupole_coupling_size_MHz": 165, "highest_NQR_line_MHz": 86.7}}}, "ground_state": {"method": "r²SCAN", "program": "dft", "energy_above_hull_meV_per_atom": 42, "magnetic_order": "antiferromagnetic"}, "notes_on_the_results": {"notes": ["By Löwdin's projections in the DFT code, Au's d orbitals hold 9.70 electrons, and dxy + dx²−y² − (dxz + dyz)/2 − dz² is −0.02, with z along the axis of Vzz. These counts move charge from anions to cations, so they compare only between sites with like neighbours, and to about 0.03 electron. A positive imbalance makes Vzz more positive, but uneven p orbitals, which aren't counted, often outweigh it.", "The gradient at Pt is what is left of large parts that cancel.", "The gradient at Au is less sure than the known error says. Those of linear gold(I) were 11 to 38% too small, and those of square-planar gold(III) up to 1.9 mm/s off, most of all where the measured one is near zero.", "At Mn and Pt, a coarser mesh of k-points may change the gradient by up to a quarter, or by 0.04 × 10²¹ V/m² where it is small.", "The gradients are those of the magnetic state, whose order, uneven filling of the orbitals or slight distortion can give a site a gradient or an asymmetry that the structure's symmetry forbids. Where it makes a site's atoms differ, the largest is given. Vzz runs from +12.1 to +12.5 at Au. An NQR line leaves out the hyperfine field of that order, which would split it.", "The remaining notes are on the crystal's structure and ground state.", "In its magnetic order, a distortion strains the crystal by up to 0.4%, which is averaged out in the structure that is given."]}, "run_times": {"this_property": ["r²SCAN single point with electric field gradients (8 atoms, 3,120 k-points, spin-polarised): 2.0 min on 16 vCPUs (Intel Xeon).", "r²SCAN single point with electric field gradients on a coarser k-mesh as a check (8 atoms, 1,452 k-points, spin-polarised): 44 s on 16 vCPUs (Intel Xeon).", "r²SCAN single point (8 atoms, 648 k-points, spin-polarised): 23 s on 16 vCPUs (Intel Xeon).", "Together these used 51 vCPU-minutes."]}}